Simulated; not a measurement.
{"material": "amorphous Si₅₁Sr₃₄Al₁₅ oxide", "nominal_atomic_percent": {"Al": 5.8, "O": 61.32, "Si": 19.73, "Sr": 13.15}, "how_its_cells_were_made": "The learned potential PET-MAD-S 1.6 cooled 6 melts of about 102 atoms (starting temperature 4000 to 4200 K) at 87 to 93 K/ps, with its pressure corrected to DFT's, to 45% of their starting temperature, and then to 300 K in a few ps. VASP, in r²SCAN+rVV10 without spin, then relaxed each glass's atoms and volume at 0 K. Springs kept the hot anions from pairing. So fast a quench leaves more disorder than a real glass has, and the composition may really crystallise or unmix.", "cell": "Number 4 of 6. One cell's values scatter about the glass's.", "atoms_in_the_cell": {"Al": 6, "O": 62, "Si": 20, "Sr": 13}, "structure": {"method": "A learned potential's quench, last relaxed in r²SCAN+rVV10 by our DFT code.", "cubic_cell_side_angstrom": 11.255, "positions_angstrom": {"Al": [[10.25, 3.22, 2.79], [4.38, 8.47, 1.67], [6.75, 1.8, 7.94], [0.83, 3.15, 8.31], [3.26, 3.49, 0.09], [1.05, 8.3, 8.55]], "O": [[1.56, 3.8, 0.13], [6.49, 5.08, 1.88], [1.69, 8.71, 10.14], [8.11, 10.07, 2.79], [6.2, 2.97, 3.38], [3.95, 4.15, 9.87], [3.48, 9.65, 6.06], [3.95, 2.72, 4.75], [10.49, 7.71, 5.92], [3.45, 9.56, 0.58], [8.91, 1.48, 11.16], [10.04, 9.94, 4.57], [6.73, 2.57, 0.85], [8.05, 5.77, 5.13], [10.27, 10.73, 0.99], [5.85, 9.41, 1.72], [4.24, 1.32, 2.39], [4.66, 6.82, 1.14], [11.19, 4.61, 2.15], [3.41, 1.78, 11.12], [9.6, 10.62, 9.72], [4.28, 8.64, 9.55], [1.21, 6.36, 0.56], [7.7, 10.48, 0.34], [7.15, 2.22, 6.06], [8.18, 3.78, 10.21], [4.57, 5.63, 3.63], [5.52, 0.67, 4.46], [10.42, 3.14, 8.79], [0.98, 0.71, 11.22], [1.67, 0.25, 5.65], [1.02, 2.83, 6.62], [5.6, 3.27, 7.87], [7.92, 8.31, 4.63], [7.37, 9.6, 8.78], [10.83, 7.71, 3.29], [8.59, 3.69, 2.39], [1.69, 5.62, 5.82], [3.3, 8.49, 2.98], [8.04, 7.91, 1.07], [10.41, 4.88, 10.91], [5.72, 5.84, 8.95], [8.26, 7.56, 7.14], [1.85, 1.91, 8.99], [9.18, 5.44, 8.56], [5.9, 7.19, 5.98], [5.75, 0.45, 7.09], [6.6, 1.64, 9.75], [1.18, 9.71, 7.55], [7.73, 10.92, 5.3], [9.51, 9.89, 7.24], [10.61, 7.84, 8.54], [10.96, 1.8, 2.11], [3.76, 4.98, 7.36], [1.26, 9.0, 4.96], [1.31, 4.83, 8.45], [2.25, 7.14, 7.93], [1.19, 10.84, 2.37], [8.32, 0.84, 7.92], [4.01, 4.28, 1.43], [10.5, 3.25, 4.5], [3.04, 11.01, 9.68]], "Si": [[7.03, 3.56, 2.11], [9.15, 11.13, 11.17], [9.74, 8.28, 7.27], [4.88, 4.54, 8.59], [9.63, 4.32, 9.59], [8.58, 10.58, 8.43], [2.21, 5.61, 7.35], [10.99, 8.57, 4.61], [7.45, 9.32, 1.49], [7.63, 2.37, 10.74], [3.13, 9.49, 10.25], [7.48, 7.15, 5.72], [8.42, 9.82, 4.33], [0.27, 0.47, 1.43], [4.9, 1.98, 3.66], [0.5, 4.92, 0.62], [2.23, 1.07, 10.29], [6.58, 0.76, 5.69], [1.9, 9.99, 6.16], [4.86, 5.48, 2.07]], "Sr": [[8.92, 6.29, 2.66], [3.29, 1.61, 6.94], [3.48, 7.32, 4.99], [5.38, 9.15, 7.54], [5.28, 0.36, 0.4], [3.21, 6.47, 10.32], [1.71, 3.73, 4.33], [1.03, 8.55, 1.49], [7.66, 7.05, 9.69], [5.86, 4.46, 5.5], [10.57, 1.16, 5.96], [3.13, 10.77, 3.61], [10.22, 4.98, 6.35]]}}, "density": {"method": "The volume that VASP's r²SCAN+rVV10 gave after the learned potential's quench.", "known_error": "It was 4% from the measured density (root mean square) in 45 oxide glasses and dense films.", "g_per_cm3": 3.32}, "thermal_conductivity": {"method": "Calculated by the harmonic theory of Allen and Feldman, in r²SCAN+rVV10 without spin, by our plane-wave PAW DFT code. That relaxed the cell's atoms again at its volume, to 0.003 eV/Å, and found its force constants by perturbation theory, at 500 eV and Γ. They were interpolated to 4×4×4 wavevectors, with the long-ranged forces of the Born charges. A mode's diffusivity sums its couplings to the others by the heat flux, and we gave that sum's delta function a Gaussian's standard deviation of 1.3 meV, which is four spacings of the lower half of the modes. The modes have Bose–Einstein statistics, and the structure is frozen at every temperature. Anharmonicity, the long free paths of sound waves, any electrons' heat and a film's interfaces are left out.", "known_error": "It usually reads low, and it failed its check on films. For about 55 bulk oxide glasses at room temperature, it gave a median 0.8 of the measured value, and 0.65 to 1.1 for eight in ten. About a quarter of those were measured as diffusivities, which we multiplied by our own heat capacities. For 19 oxide and nitride films the median was 0.8 too, but that range was 0.5 to 1.6, and it predicted the changes between one laboratory's films no better than assuming none. In–Zn and In–Ga–Zn oxides read 0.45 to 0.75, and no oxide of Hf or Zr could be checked. Other temperatures are nearly unchecked, and the cold values can be much lower still, as Si₃N₄'s was at 100 K.", "at_300_k_w_per_m_k": 0.712, "along_x_y_and_z_at_300_k_w_per_m_k": [0.702, 0.745, 0.69], "by_temperature_w_per_m_k": {"100 K": 0.393, "150 K": 0.52, "200 K": 0.606, "250 K": 0.667, "300 K": 0.712, "400 K": 0.773, "500 K": 0.811, "600 K": 0.836}}, "dielectric_response": {"method": "Perturbation theory in r²SCAN+rVV10 by our DFT code, on a shifted 2×2×2 mesh, with the ions' part from the harmonic modes at Γ. One soft mode can dominate that part in a cell.", "known_error": "These weren't themselves checked against measurements. In 356 oxide cells both constants were a median 2% above those of a method in VASP, whose static constant erred by about 25% against measured oxides. That one was 1.6 to 1.8 times too high for five of nine films with much La or Zr, and only 0.4 to 0.6 of the four highest measured constants, those of Nb₂O₅, SrTa₂O₆, LaLuO₃ and a bismuth borate.", "electronic_dielectric_constant": 2.61, "static_dielectric_constant": 8.34, "mean_born_charges_e": {"Al": 2.65, "O": -1.76, "Si": 3.09, "Sr": 2.43}}, "run_times": ["r²SCAN+rVV10 relaxation, perturbation theory with a field and Allen–Feldman sums in our DFT code (101 atoms): 518 s on 16 vCPUs (AMD EPYC)."]}